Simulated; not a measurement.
{"formula": "Pt6Zn8Ga", "space_group": "R-3", "property": "relaxed structure and formation energy", "method": {"name": "r²SCAN", "program": "our DFT code", "known_error": "On alloys and other crystals with few anions or none in our tests, it missed measured formation enthalpies by 0.05 eV per atom and volumes by 1.5% on average. Its competing phases and elements may have used any of our builds. Put on one zero, their energies agreed within 0.13 meV per atom in nine of ten, but about one magnetic run in fifty ended in another state."}, "notes": ["A learned potential took the relaxation's first steps, and DFT finished it. No distortion of lower symmetry was looked for, except any that an order of spins or orbitals brings, so the crystal may be unstable against one.", "The values with spin–orbit coupling rest on a further run, with no atom moved. All the others leave it out. In our tests on six compounds, our DFT code and VASP differed by 0.01 eV per atom on average in the coupling's effect on the formation energy.", "The hull is built from a list of measured and predicted phases of these elements, in the same method. Most of those were relaxed by a learned potential and then loosely by DFT, which in a few left the potential's cell as it was.", "In our tests the cohesive energies of 22 transition metals missed by 0.4 eV per atom on average, and a compound carries its elements' errors in proportion.", "The states at the Fermi level are averaged over about 0.1 eV.", "A label such as Zn1 counts that element's sites, in the structure's order.", "The formation energy is relative to fcc Pt, hcp Zn and α-Ga.", "Our list of phases has no other structure of this formula, so none was compared."], "values": {"formation_energy_eV_per_atom": -0.49, "energy_above_hull_meV_per_atom": 85, "cohesive_energy_eV_per_atom": 3.74, "band_gap_eV": 0.0, "states_at_fermi_level_per_eV_per_atom": 0.36, "unenhanced_sommerfeld_coefficient_mJ_per_K2_per_mol_of_atoms": 0.85, "density_g_per_cm3": 12.14, "volume_Å3_per_atom": 16.08, "magnetic_order": "none", "formation_energy_with_spin_orbit_eV_per_atom": -0.464, "band_gap_with_spin_orbit_eV": 0.0, "states_at_fermi_level_with_spin_orbit_per_eV_per_atom": 0.35, "dimensions_of_bonding": 3, "is_polar": false, "nearest_neighbours_Å": {"Pt–Zn": 2.51, "Pt–Ga": 2.55}, "neighbours": {"Pt": "7 Zn at 2.51 to 2.68 Å, 1 Ga at 2.55 Å and 3 Pt (2 at 2.91 and 1 at 2.96 Å)", "Zn1": "6 Pt at 2.58 Å and 6 Zn (3 at 3.05 and 3 at 3.07 Å)", "Zn2": "5 Pt at 2.51 to 2.68 Å, 5 Zn at 2.83 to 3.07 Å and 1 Ga at 3.11 Å", "Ga": "6 Pt at 2.55 Å and 6 Zn at 3.11 Å"}, "lowest_mixture_of_other_formulas": [{"formula": "Pt7Zn12", "space_group": "Pbam", "share_of_atoms": 0.633, "formation_energy_eV_per_atom": -0.542, "structure_is_from": "the Materials Project"}, {"formula": "PtZn", "space_group": "P4/mmm", "share_of_atoms": 0.2, "formation_energy_eV_per_atom": -0.632, "structure_is_from": "the Materials Project"}, {"formula": "Pt2ZnGa2", "space_group": "P-3m1", "share_of_atoms": 0.167, "formation_energy_eV_per_atom": -0.633, "structure_is_from": "Alexandria"}], "energy_above_that_mixture_meV_per_atom": 85}, "structure": {"cell": {"a": 7.333, "c": 15.54}, "sites": [["Pt", "18f", 0.0005, 0.3305, 0.0517], ["Zn", "6c", 0, 0, 0.3326], ["Zn", "18f", 0.0008, 0.3393, 0.8801], ["Ga", "3a", 0, 0, 0]], "relaxed_in": "r²SCAN", "before_relaxation": {"source": "a calculated one from the Alexandria database", "space_group": "R-3", "cell": {"a": 7.405, "c": 15.765}, "sites": [["Pt", "18f", 0.001, 0.3309, 0.0514], ["Zn", "6c", 0, 0, 0.3319], ["Zn", "18f", 0.0012, 0.3395, 0.8794], ["Ga", "3a", 0, 0, 0]]}}, "notes_on_the_results": {"notes": ["No lower state came from starting with parallel spins."]}, "run_times": {"relaxation_and_ground_state": ["The learned potential PET-MAD, first guess at the structure, which DFT may not use (15 atoms): 10 s on 4 vCPUs (AMD EPYC).", "Our DFT code, r²SCAN single point, 2 runs (15 atoms): 12 s (162 k-points, light settings) and 18 s (50 k-points, spin-polarised) on 4 vCPUs (AMD EPYC).", "Our DFT code, r²SCAN single point, 3 runs (15 atoms): from 8 s (162 k-points, spin-polarised, light settings) to 12 s (448 k-points) on 16 vCPUs (Intel Xeon), summing to 29 s.", "Our DFT code, r²SCAN relaxation (15 atoms, 162 k-points, 4 steps): 14 s on 16 vCPUs (Intel Xeon).", "Our DFT code, r²SCAN single point with band energies (15 atoms, 162 k-points, bands at 172 k-points): 21 s on 16 vCPUs (Intel Xeon).", "Our DFT code, r²SCAN single point with density of states (15 atoms, 80 k-points, 640-point k-mesh for the density of states): 12 s on 16 vCPUs (AMD EPYC).", "Our DFT code, r²SCAN+SOC single point with density of states (15 atoms, 80 k-points, 640-point k-mesh for the density of states): 40 s on 16 vCPUs (Intel Xeon).", "Together these used 34 vCPU-minutes."]}}